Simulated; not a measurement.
{"formula": "Zr4InSiC2", "space_group": "P-6m2", "property": "plasma frequency and Fermi velocity", "method": {"name": "r²SCAN", "program": "The DFT code and BoltzTraP2 26.3.1", "known_error": "In our tests on 28 metals, its plasma frequencies missed the measured ones by 13% in the median and were mostly too high, most of all in the magnets Fe and FeSn, at 1.7 and 2.6 times the measured."}, "notes": ["BoltzTraP2 interpolated the bands from 300 irreducible k-points. The sums over the Fermi surface are at 300 K, without spin–orbit coupling. The plasma frequency is Drude's, unscreened. All electrons are taken to have one mean free path λ, which isn't calculated. Correlations that make electrons heavier are left out."], "structure": {"cell": {"a": 3.346, "c": 14.292}, "sites": [["Zr", "2g", 0, 0, 0.3523], ["Zr", "2h", "1/3", "2/3", 0.176], ["In", "1a", 0, 0, 0], ["Si", "1d", "1/3", "2/3", 0.5], ["C", "2i", "2/3", "1/3", 0.2623]], "relaxed_in": "r²SCAN", "starting_structure": "a calculated one from the Open Quantum Materials Database"}, "values": {"plasma_frequency_eV": 3.64, "rms_fermi_velocity_1e5_m_per_s": 5.1, "resistivity_times_mean_free_path_1e-16_ohm_m2": 19.6, "lowest_plasma_frequency_eV": 2.77, "highest_plasma_frequency_eV": 4.0, "resistivity_times_mean_free_path_along_best_axis_1e-16_ohm_m2": 16.8, "resistivity_times_mean_free_path_along_worst_axis_1e-16_ohm_m2": 29.2}, "ground_state": {"method": "r²SCAN", "program": "dft", "energy_above_hull_meV_per_atom": 105, "magnetic_order": "none"}, "notes_on_the_results": {"notes": ["The plasma frequency is 4.00 eV in the ab plane and 2.77 along c, with a root mean square of 3.64. On their own k-mesh, these sums have 0.34 states per eV and atom at the Fermi level.", "The resistivity times λ is 16.8 × 10⁻¹⁶ Ω m² in the ab plane and 29.2 along c, with a harmonic mean of 19.6."]}, "run_times": {"this_property": ["r²SCAN single point with band energies, 2 runs (8 atoms, 432 k-points): 23 s (bands at 72 k-points) and 30 s (bands at 132 k-points) on 4 vCPUs (Intel Xeon).", "r²SCAN single point with band energies, 3 runs (8 atoms, 432 k-points): from 16 s (bands at 300 k-points) to 35 s (bands at 320 k-points) on 16 vCPUs (Intel Xeon), summing to 82 s.", "BoltzTraP2, band interpolation and Boltzmann transport, 3 runs (8 atoms, 6 bands): from 4 s (72 irreducible k-points) to 4 s (300 irreducible k-points) on 4 vCPUs (AMD EPYC), summing to 12 s.", "Together these used 26 vCPU-minutes."]}}